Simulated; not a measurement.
{"material": "MgCu₂ on 6H-SiC(0001)", "family": "contacts to silicon carbide", "design": {"semiconductor": "6H-SiC", "face": "(0001)", "contact": "MgCu2"}, "name": "MgCu₂ on 6H-SiC(0001)", "semiconductor": "6H-SiC", "semiconductor_face": "(0001)", "contact": "MgCu2", "contact_structure": "relaxed from COD 1524810", "contact_space_group": "Fd-3m", "spin": "none, so any magnetic order is left out", "terminating_element": null, "segregated_element": null, "method": "Periodic cells of alternating semiconductor and contact, each with two interfaces and its own orientation of the contact, which takes the strain. The learned potential PET-MAD chose each cell's endings and arrangement. Our DFT code then relaxed all but the semiconductor's middle in r²SCAN (PAW, 480 eV). A barrier joins r²SCAN's Fermi level to the bulk's HSE06 band edges through the electrostatic potential in that middle, with spin–orbit coupling in the valence edge. It is the named face's, and the interface energy is the mean of that face's and the opposite one's. The interface energy is against the bulk semiconductor and the strained contact, whose strain energy is the learned potential's, at the chemical potentials given, which are in the middle of any range that is left free, and against the pure element for any added atoms. That with no reservoir has each cell at the potentials that favour it least, of those that the two crystals allow. A relaxation has settled once its forces are under 0.12 eV/Å and the next step promises under 0.03 eV, or once they are under 0.35 eV/Å and two steps have gained under 0.03 eV.", "check_against_measurements": {"summary": "This method failed its comparison with measurements on such contacts. Against 8 published barriers of cleanly laid or reacted contacts on bare 6H-SiC, it was 0.39 eV off (root mean square), and 0.18 eV too high on average. Seven more, on oxygen-covered 3C-SiC, were 0.71 eV too low. Over all 15, the difference between two contacts was 0.51 eV off, which is worse than the 0.41 eV of predicting none, and had the right sign in only 12 of 23 pairs that differ by 0.2 eV or more. Most compounds, and interface energies, are unchecked. The calculated gaps are 0.11 to 0.14 eV under the measured ones in Hara's thesis (Kyoto University). So these values are this method's, and aren't known to be a real contact's.", "properties": {}}, "notes": ["with one cell, the barrier is that of the arrangement found, and another search could give a different one", "on this polar face the barrier is rough, as the potential's slope in the semiconductor's middle is followed in a straight line to the face", "every interface is clean and at 0 K; the search lets the outer 3 to 4 Å of each crystal mix, which for a reactive metal can take up most or all of the contact, as that may be only 11 Å thick", "the search is short and can miss the lowest arrangement, and the barriers have no image lowering or band bending", "the k-mesh is shifted to leave out the zone's centre, so states at a band's very edge aren't sampled; a negative barrier means that the Fermi level lies in the band, and its size is rough", "VASP supplied the band edges' small steps from the k-mesh to the true extrema, and the spin–orbit shift", "the search could add or remove outer atoms, so the element that meets the contact needn't be the one that usually ends this face"], "electron_barrier_eV": 1.4, "hole_barrier_eV": 1.51, "hse06_band_gap_eV": 2.91, "interface_energy_J_per_m2": 1.6, "interface_energy_with_no_reservoir_J_per_m2": 1.67, "values_are": "means over the cells", "cells_without_a_result": 0, "barrier_standard_error_eV": 0.27, "barrier_standard_error_is": "from the 0.27 eV by which such a contact's cells usually scatter", "chemical_potentials_against_the_elements_eV": {"Si": -0.36, "C": -0.36, "Mg": -0.19, "Cu": -0.1}, "cells": [{"contact_face": "(111)", "contact_strains_percent": [-4.5, -4.5], "area_angstrom2": 57.4, "formula": "C63Cu39Mg22Si63", "electron_barrier_eV": 1.4, "hole_barrier_eV": 1.51, "interface_energy_J_per_m2": 1.6, "rough_electron_barrier_at_the_opposite_face_eV": 1.7, "k_mesh": [4, 4, 1], "largest_force_eV_per_angstrom": 0.048, "relaxation_settled": true, "thickest_mixed_layer_angstrom": 0.0, "contact_atoms": 61, "contact_atoms_over_3.6_angstrom_from_the_semiconductors": 45, "structure_from_the_learned_potential": {"lattice_angstrom": [[-1.538, 7.993, 0.0], [-6.153, -5.329, 0.0], [1.087, -2.567, 37.309]], "species": ["Cu", "Cu", "Cu", "Cu", "Cu", "Cu", "Cu", "Cu", "Cu", "Mg", "Mg", "Cu", "Cu", "Mg", "Mg", "Mg", "C", "C", "C", "C", "C", "C", "C", "Si", "Si", "Si", "Si", "Si", "Si", "Si", "C", "C", "C", "C", "C", "C", "C", "Si", "Si", "Si", "Si", "Si", "Si", "Si", "C", "C", "C", "C", "C", "C", "C", "Si", "Si", "Si", "Si", "Si", "Si", "Si", "C", "C", "C", "C", "C", "C", "C", "Si", "Si", "Si", "Si", "Si", "Si", "Si", "C", "C", "C", "C", "C", "C", "C", "Si", "Si", "Si", "Si", "Si", "Si", "Si", "C", "C", "C", "C", "C", "C", "C", "Si", "Si", "Si", "Si", "Si", "Si", "Si", "C", "C", "C", "C", "C", "C", "C", "Si", "Si", "Si", "Si", "Si", "Si", "Si", "C", "C", "C", "C", "C", "C", "C", "Si", "Si", "Si", "Si", "Si", "Si", "Si", "C", "C", "C", "C", "C", "C", "C", "Si", "Si", "Si", "Si", "Si", "Si", "Si", "Mg", "Mg", "Cu", "Cu", "Cu", "Cu", "Mg", "Mg", "Mg", "Cu", "Cu", "Cu", "Cu", "Cu", "Cu", "Cu", "Cu", "Cu", "Mg", "Mg", "Mg", "Cu", "Cu", "Cu", "Mg", "Mg", "Mg", "Cu", "Cu", "Cu", "Cu", "Cu", "Cu", "Cu", "Cu", "Cu", "Mg", "Mg", "Mg", "Cu", "Cu", "Cu", "Mg", "Mg", "Mg"], "cartesian_positions_angstrom": [[-1.926, 2.087, -14.407], [-2.632, 6.167, -14.212], [-6.494, 1.3, -14.199], [-4.914, -0.559, -14.181], [-3.374, 3.873, -14.181], [-0.35, 0.391, -14.232], [-4.172, 1.669, -14.157], [-5.757, -2.734, -14.11], [-3.407, -2.363, -14.073], [-5.615, 3.3, -12.551], [-3.038, 0.061, -12.155], [-1.783, 7.345, -12.117], [-4.656, -2.114, -11.999], [-1.47, 2.637, -11.966], [-6.098, 0.094, -11.93], [-3.252, 5.211, -11.904], [-1.558, 0.894, -10.466], [-6.158, -1.77, -10.414], [-4.625, 0.858, -10.412], [-3.056, 3.571, -10.403], [-3.089, -1.781, -10.394], [-6.144, 3.548, -10.397], [-1.546, 6.211, -10.387], [-3.12, 1.786, -9.81], [-6.138, -3.58, -9.806], [-1.548, -0.863, -9.775], [-6.136, 1.795, -9.774], [-4.632, 4.417, -9.756], [-4.609, -0.889, -9.733], [-1.542, 4.439, -9.735], [-3.081, 1.776, -7.892], [-6.16, -3.556, -7.895], [-1.543, -0.884, -7.88], [-6.151, 1.774, -7.871], [-4.614, 4.438, -7.863], [-1.532, 4.445, -7.858], [-4.618, -0.894, -7.853], [-1.542, 2.657, -7.253], [-7.691, 2.666, -7.249], [-3.079, 0.004, -7.243], [-3.08, 5.332, -7.241], [-4.621, -2.673, -7.241], [-4.614, 2.661, -7.24], [-6.15, 0.004, -7.231], [-4.619, -2.668, -5.344], [-6.154, 0.0, -5.338], [-3.077, 0.001, -5.346], [-4.614, 2.663, -5.343], [-0.002, -0.0, -5.349], [-1.54, 2.663, -5.351], [-3.078, 5.331, -5.345], [-6.157, -3.554, -4.722], [-1.54, 4.44, -4.723], [-4.615, -0.889, -4.722], [-6.154, 1.777, -4.721], [-1.539, -0.887, -4.722], [-3.076, 1.776, -4.722], [-4.616, 4.44, -4.722], [-6.153, -3.553, -2.831], [-1.538, 4.441, -2.831], [-4.615, -0.888, -2.831], [-6.153, 1.776, -2.831], [-1.538, -0.888, -2.831], [-3.077, 1.776, -2.831], [-4.615, 4.441, -2.831], [-1.538, 0.888, -2.204], [-3.077, 3.553, -2.204], [-6.153, -1.776, -2.204], [-1.538, 6.217, -2.204], [-3.077, -1.776, -2.204], [-4.615, 0.888, -2.204], [-6.153, 3.553, -2.204], [-1.538, 0.888, -0.317], [-3.077, 3.553, -0.317], [-6.153, -1.776, -0.317], [-1.538, 6.217, -0.317], [-3.077, -1.776, -0.317], [-4.615, 0.888, -0.317], [-6.153, 3.553, -0.317], [-4.615, -2.664, 0.314], [-6.153, 0.0, 0.314], [-3.077, 0.0, 0.314], [-4.615, 2.664, 0.314], [0.0, 0.0, 0.314], [-1.538, 2.664, 0.314], [-3.077, 5.329, 0.314], [-4.615, -2.664, 2.206], [-6.153, 0.0, 2.206], [-3.077, 0.0, 2.206], [-4.615, 2.664, 2.206], [0.0, 0.0, 2.206], [-1.538, 2.664, 2.206], [-3.077, 5.329, 2.206], [-1.538, 0.888, 2.831], [-3.077, 3.553, 2.831], [-6.153, -1.776, 2.831], [-1.538, 6.217, 2.831], [-3.077, -1.776, 2.831], [-4.615, 0.888, 2.831], [-6.153, 3.553, 2.831], [-1.536, 0.885, 4.723], [-3.078, 3.554, 4.722], [-6.158, -1.775, 4.723], [-1.538, 6.217, 4.722], [-3.076, -1.775, 4.722], [-4.615, 0.889, 4.717], [-6.151, 3.557, 4.723], [-6.153, -3.552, 5.348], [-1.544, 4.442, 5.354], [-4.618, -0.889, 5.341], [-6.153, 1.78, 5.341], [-1.536, -0.893, 5.355], [-3.075, 1.775, 5.341], [-4.612, 4.446, 5.355], [-4.62, -0.888, 7.224], [-6.153, 1.784, 7.225], [-3.072, 1.776, 7.225], [-6.154, -3.55, 7.238], [-4.609, 4.451, 7.255], [-1.548, 4.444, 7.255], [-1.535, -0.895, 7.255], [-6.154, 0.009, 7.847], [-3.082, -0.001, 7.847], [-4.609, 2.664, 7.849], [-4.62, -2.66, 7.87], [-1.538, 2.662, 7.871], [-7.687, 2.67, 7.87], [-3.076, 5.331, 7.919], [-6.15, 0.015, 9.728], [-3.093, -0.002, 9.728], [-4.607, 2.654, 9.732], [-4.625, -2.662, 9.767], [-7.689, 2.674, 9.767], [-1.535, 2.659, 9.769], [-3.079, 5.33, 9.873], [-6.151, 1.795, 10.388], [-4.635, -0.891, 10.388], [-3.064, 1.763, 10.39], [-1.473, 4.42, 10.438], [-1.552, -0.818, 10.436], [-4.67, 4.398, 10.438], [-6.153, -3.551, 10.46], [-3.078, 5.334, 12.487], [-4.618, 0.898, 12.551], [-6.737, -0.962, 12.704], [-1.946, -0.012, 12.697], [-5.161, 3.668, 12.707], [-6.153, -3.545, 12.805], [-2.482, 2.612, 13.28], [-7.169, 1.883, 13.281], [-4.192, -1.807, 13.278], [-1.787, 4.9, 14.845], [-3.322, 0.445, 14.822], [-4.87, 2.24, 14.827], [-1.803, -1.321, 14.842], [-5.649, 0.004, 14.828], [-4.1, 4.44, 14.848], [-6.409, -2.202, 14.908], [-1.034, 0.892, 14.91], [-4.863, -3.994, 14.91], [-7.176, 1.778, 16.372], [-2.57, 2.676, 16.377], [-4.096, -1.765, 16.376], [-4.605, 0.894, 16.899], [-6.158, -3.539, 16.958], [-3.08, 5.337, 16.918], [-2.049, 0.01, 17.468], [-5.127, 3.562, 17.47], [-6.663, -0.883, 17.471], [-4.354, -0.435, 18.994], [-5.892, -4.873, 18.995], [-2.821, 4.005, 18.993], [-5.889, 1.34, 18.952], [-1.281, 2.231, 19.03], [-2.818, -2.213, 19.001], [-3.588, 1.786, 18.997], [-5.127, -2.653, 19.008], [-2.045, 6.225, 18.977], [-2.047, 0.007, 20.488], [-5.139, 3.559, 20.52], [-6.666, -0.878, 20.512], [-7.13, 1.788, 21.017], [-2.588, 2.681, 21.086], [-4.118, -1.779, 21.075], [-4.606, 0.907, 21.64], [-6.155, -3.532, 21.739], [-3.1, 5.3, 21.646]]}, "structure_relaxed_in_r2scan": {"lattice_angstrom": [[-1.538, 7.993, 0.0], [-6.153, -5.329, 0.0], [1.129, -2.576, 37.395]], "species": ["Cu", "Cu", "Cu", "Cu", "Cu", "Cu", "Cu", "Cu", "Cu", "Mg", "Mg", "Cu", "Cu", "Mg", "Mg", "Mg", "C", "C", "C", "C", "C", "C", "C", "Si", "Si", "Si", "Si", "Si", "Si", "Si", "C", "C", "C", "C", "C", "C", "C", "Si", "Si", "Si", "Si", "Si", "Si", "Si", "C", "C", "C", "C", "C", "C", "C", "Si", "Si", "Si", "Si", "Si", "Si", "Si", "C", "C", "C", "C", "C", "C", "C", "Si", "Si", "Si", "Si", "Si", "Si", "Si", "C", "C", "C", "C", "C", "C", "C", "Si", "Si", "Si", "Si", "Si", "Si", "Si", "C", "C", "C", "C", "C", "C", "C", "Si", "Si", "Si", "Si", "Si", "Si", "Si", "C", "C", "C", "C", "C", "C", "C", "Si", "Si", "Si", "Si", "Si", "Si", "Si", "C", "C", "C", "C", "C", "C", "C", "Si", "Si", "Si", "Si", "Si", "Si", "Si", "C", "C", "C", "C", "C", "C", "C", "Si", "Si", "Si", "Si", "Si", "Si", "Si", "Mg", "Mg", "Cu", "Cu", "Cu", "Cu", "Mg", "Mg", "Mg", "Cu", "Cu", "Cu", "Cu", "Cu", "Cu", "Cu", "Cu", "Cu", "Mg", "Mg", "Mg", "Cu", "Cu", "Cu", "Mg", "Mg", "Mg", "Cu", "Cu", "Cu", "Cu", "Cu", "Cu", "Cu", "Cu", "Cu", "Mg", "Mg", "Mg", "Cu", "Cu", "Cu", "Mg", "Mg", "Mg"], "cartesian_positions_angstrom": [[-1.917, 2.094, -14.42], [-2.635, 6.154, -14.253], [-6.49, 1.29, -14.22], [-4.911, -0.566, -14.219], [-3.38, 3.868, -14.208], [-0.351, 0.372, -14.259], [-4.165, 1.657, -14.195], [-5.754, -2.73, -14.156], [-3.414, -2.377, -14.079], [-5.601, 3.279, -12.539], [-3.044, 0.066, -12.104], [-1.75, 7.254, -12.175], [-4.676, -2.12, -12.022], [-1.481, 2.622, -11.94], [-6.076, 0.09, -11.911], [-3.282, 5.198, -11.896], [-1.563, 0.903, -10.447], [-6.147, -1.77, -10.416], [-4.618, 0.859, -10.397], [-3.054, 3.573, -10.4], [-3.088, -1.775, -10.394], [-6.142, 3.551, -10.391], [-1.542, 6.221, -10.39], [-3.114, 1.792, -9.784], [-6.136, -3.577, -9.798], [-1.541, -0.857, -9.768], [-6.136, 1.799, -9.765], [-4.629, 4.42, -9.748], [-4.606, -0.891, -9.718], [-1.541, 4.446, -9.735], [-3.082, 1.78, -7.879], [-6.158, -3.553, -7.89], [-1.542, -0.88, -7.876], [-6.15, 1.776, -7.867], [-4.612, 4.443, -7.86], [-1.529, 4.448, -7.859], [-4.615, -0.893, -7.844], [-1.539, 2.662, -7.248], [-7.69, 2.668, -7.245], [-3.076, 0.006, -7.236], [-3.077, 5.336, -7.24], [-4.62, -2.671, -7.235], [-4.614, 2.665, -7.235], [-6.148, 0.006, -7.227], [-4.616, -2.668, -5.342], [-6.152, 0.003, -5.337], [-3.076, 0.002, -5.343], [-4.614, 2.665, -5.342], [-0.0, 0.002, -5.347], [-1.538, 2.665, -5.348], [-3.076, 5.332, -5.345], [-6.155, -3.553, -4.72], [-1.538, 4.442, -4.72], [-4.615, -0.889, -4.719], [-6.153, 1.779, -4.719], [-1.538, -0.886, -4.72], [-3.076, 1.777, -4.72], [-4.615, 4.441, -4.72], [-6.153, -3.553, -2.831], [-1.538, 4.441, -2.831], [-4.615, -0.888, -2.831], [-6.153, 1.776, -2.831], [-1.538, -0.888, -2.831], [-3.077, 1.776, -2.831], [-4.615, 4.441, -2.831], [-1.538, 0.888, -2.204], [-3.077, 3.553, -2.204], [-6.153, -1.776, -2.204], [-1.538, 6.217, -2.204], [-3.077, -1.776, -2.204], [-4.615, 0.888, -2.204], [-6.153, 3.553, -2.204], [-1.538, 0.888, -0.317], [-3.077, 3.553, -0.317], [-6.153, -1.776, -0.317], [-1.538, 6.217, -0.317], [-3.077, -1.776, -0.317], [-4.615, 0.888, -0.317], [-6.153, 3.553, -0.317], [-4.615, -2.664, 0.314], [-6.153, 0.0, 0.314], [-3.077, 0.0, 0.314], [-4.615, 2.664, 0.314], [0.0, 0.0, 0.314], [-1.538, 2.664, 0.314], [-3.077, 5.329, 0.314], [-4.615, -2.664, 2.206], [-6.153, 0.0, 2.206], [-3.077, 0.0, 2.206], [-4.615, 2.664, 2.206], [0.0, 0.0, 2.206], [-1.538, 2.664, 2.206], [-3.077, 5.329, 2.206], [-1.538, 0.888, 2.831], [-3.077, 3.553, 2.831], [-6.153, -1.776, 2.831], [-1.538, 6.217, 2.831], [-3.077, -1.776, 2.831], [-4.615, 0.888, 2.831], [-6.153, 3.553, 2.831], [-1.538, 0.885, 4.722], [-3.079, 3.554, 4.72], [-6.159, -1.776, 4.721], [-1.54, 6.217, 4.721], [-3.077, -1.776, 4.72], [-4.616, 0.889, 4.717], [-6.152, 3.558, 4.722], [-6.155, -3.552, 5.348], [-1.545, 4.442, 5.351], [-4.618, -0.889, 5.338], [-6.155, 1.78, 5.339], [-1.538, -0.893, 5.351], [-3.076, 1.777, 5.338], [-4.613, 4.446, 5.352], [-4.622, -0.89, 7.219], [-6.156, 1.782, 7.223], [-3.076, 1.776, 7.221], [-6.156, -3.552, 7.24], [-4.614, 4.448, 7.253], [-1.549, 4.442, 7.25], [-1.538, -0.894, 7.25], [-6.154, 0.008, 7.845], [-3.088, -0.0, 7.84], [-4.613, 2.66, 7.848], [-4.622, -2.659, 7.871], [-1.543, 2.661, 7.871], [-7.69, 2.667, 7.872], [-3.08, 5.33, 7.908], [-6.149, 0.016, 9.726], [-3.096, 0.001, 9.72], [-4.607, 2.654, 9.736], [-4.629, -2.659, 9.772], [-7.689, 2.673, 9.772], [-1.537, 2.657, 9.771], [-3.08, 5.33, 9.865], [-6.154, 1.791, 10.406], [-4.63, -0.887, 10.399], [-3.063, 1.763, 10.399], [-1.476, 4.422, 10.425], [-1.558, -0.82, 10.422], [-4.67, 4.402, 10.427], [-6.157, -3.552, 10.455], [-3.081, 5.336, 12.447], [-4.629, 0.901, 12.545], [-6.758, -0.945, 12.661], [-1.987, -0.021, 12.649], [-5.147, 3.669, 12.666], [-6.152, -3.528, 12.776], [-2.499, 2.604, 13.265], [-7.164, 1.9, 13.248], [-4.208, -1.792, 13.26], [-1.79, 4.904, 14.822], [-3.327, 0.438, 14.847], [-4.868, 2.244, 14.842], [-1.811, -1.316, 14.82], [-5.667, 0.013, 14.848], [-4.098, 4.433, 14.823], [-6.42, -2.196, 14.898], [-1.039, 0.886, 14.887], [-4.863, -3.984, 14.886], [-7.173, 1.783, 16.362], [-2.566, 2.684, 16.375], [-4.098, -1.772, 16.37], [-4.601, 0.898, 16.909], [-6.148, -3.546, 16.964], [-3.08, 5.336, 16.908], [-2.05, 0.01, 17.487], [-5.125, 3.556, 17.485], [-6.657, -0.88, 17.483], [-4.344, -0.437, 19.01], [-5.888, -4.876, 19.028], [-2.819, 4.007, 19.005], [-5.89, 1.331, 18.97], [-1.28, 2.232, 19.028], [-2.808, -2.208, 19.026], [-3.589, 1.786, 19.018], [-5.118, -2.658, 19.017], [-2.039, 6.225, 18.999], [-2.029, 0.002, 20.521], [-5.115, 3.553, 20.545], [-6.645, -0.885, 20.528], [-7.101, 1.776, 21.064], [-2.563, 2.671, 21.117], [-4.103, -1.793, 21.104], [-4.582, 0.901, 21.692], [-6.132, -3.546, 21.734], [-3.073, 5.296, 21.687]]}}], "notes_on_the_results": {"notes": ["the search could add or remove atoms at the chemical potentials given, as if from a reservoir, and the interface energy includes what that gained; had the two crystals been their only source, with pure elements left over, the same cells would give 1.67 J/m², or less if those elements reacted in turn"]}, "run_times": ["structure search with the learned potential PET-MAD, 2 runs (187 to 243 atoms): 1,091 to 1,178 s each on 16 vCPUs (AMD EPYC).", "r²SCAN relaxation in our DFT code (187 atoms): 173 s on 16 vCPUs (Intel Xeon).", "r²SCAN single point in our DFT code (187 atoms): 2,227 s on 16 vCPUs (Intel Xeon)."]}